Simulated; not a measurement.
{"formula": "Sc2VMoO6", "space_group": "R3", "property": "Bader charges", "method": {"name": "r²SCAN+U (U = 1 eV on V and 2.7 eV on Mo), with Bader's analysis of the density", "program": "our DFT code", "known_error": "In our tests on over 100 crystals, our DFT code's and VASP's mean charges of an element differed by 0.01 e in the median, and by about 0.3 e at most, in perchlorates, where our DFT code's match a calculation with all the electrons."}, "notes": ["A Bader charge is not an oxidation state: in a salt it's usually smaller, and in an alloy it also counts how the atoms share the space.", "Our own script averages the atoms' charges, and gives any maximum of the density on a bond between two like atoms of a non-metal or metalloid to those atoms.", "The remaining notes are on the crystal's structure and ground state.", "In r²SCAN+U, our DFT code puts Mo₂O₃, of which our lists have no measured sample, 0.2 eV per Mo below a mixture of Mo and MoO₂, with the metal at its fitted energy. VASP, whose U acts on other orbitals, puts it 0.1 eV above. So the energy of a reaction in which trivalent Mo changes its valence is unsure by a few tenths of an eV per Mo, which can bear on the energy above the hull.", "The gap in r²SCAN+U may be too narrow, but a U on Mo or W can also open a gap in a crystal that is really a metal.", "r²SCAN+U can choose the wrong magnetic order, or give one to a crystal that really has none."], "structure": {"cell": {"a": 5.271, "c": 14.189}, "sites": [["Sc", "3a", 0, 0, 0], ["Sc", "3a", 0, 0, 0.499], ["V", "3a", 0, 0, 0.7058], ["Mo", "3a", 0, 0, 0.2056], ["O", "9b", -0.002, 0.7056, 0.6094], ["O", "9b", 0.033, 0.3512, 0.7732]], "relaxed_in": "r²SCAN+U (U = 1 eV on V and 2.7 eV on Mo)", "starting_structure": "a calculated one from the Alexandria database"}, "values": {"mean_charges_e": {"Sc": 2.09, "V": 1.95, "Mo": 1.94, "O": -1.35}, "mean_basin_volumes_Å3": {"Sc": 8.5, "V": 8.1, "Mo": 12.4, "O": 12.7}}, "ground_state": {"method": "r²SCAN+U", "program": "our DFT code", "energy_above_hull_meV_per_atom": 32, "magnetic_order": "antiferromagnetic"}, "run_times": {"this_property": ["Our DFT code, r²SCAN+U single point with Bader charges (20 atoms, 196 k-points, spin-polarised): 36 s on 16 vCPUs (AMD EPYC)."]}}